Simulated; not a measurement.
{"formula": "InS", "space_group": "Pnnm", "property": "core-level binding energy in X-ray photoemission", "of": {"line": "S 2p3/2"}, "method": {"name": "HSE06 without the valence electrons' spin–orbit coupling, with a core electron taken out of one atom in a supercell of 32 atoms, and the valence electrons relaxed (ΔSCF)", "program": "dft", "known_error": "In our tests without moments, this calculation in HSE06 missed 25 measured lines of B to Ti by 0.45 eV on average, mostly on the low side."}, "notes": ["The hole leaves the supercell charged. The DFT code adds 0.29 eV for its periodic images, with the electrons' permittivity of 6.8 to 9.5 that it gives in r²SCAN.", "Counted from the valence band's top, an energy tells as much of that top as of the atom's charge, and a spectrum that is counted from the Fermi level would lie higher.", "The energies are the calculation's own, with no measured line to set their scale. In the supercell, the DFT code's search for a lower state of the electrons was off. Satellites, vibrations and surfaces are left out.", "The remaining notes are on the crystal's structure and ground state.", "The gap in r²SCAN is typically 20 to 30% too narrow, by our tests."], "caution": "The crystal's structure or ground state is in some doubt; see the notes after the results.", "structure": {"cell": {"a": 4.703, "b": 10.658, "c": 3.964}, "sites": [["In", "4g", 0.124, 0.1194, 0], ["S", "4g", 0.0417, 0.6552, 0]], "relaxed_in": "r²SCAN", "starting_structure": "a measured one from the Crystallography Open Database"}, "values": {"binding_energy_from_the_valence_band_top_eV": 160.19, "counted_from": "the valence band's top"}, "ground_state": {"method": "r²SCAN", "program": "dft", "energy_above_hull_meV_per_atom": 0, "magnetic_order": "none"}, "notes_on_the_results": {"notes": ["The same calculation in plain r²SCAN gives 162.52 eV. Part of that difference is the core's own, and alike in all of the element's crystals.", "The energies include +0.17 eV, by which a finer search of the k-points moves their zero in the ground state's own functional.", "The remaining notes are on the crystal's structure and ground state.", "Its volume ends 7% larger than in the measured structure from which it began, which is beyond the usual error."]}, "run_times": {"this_property": ["HSE06 single point (8 atoms, 64 k-points): 19 s on 16 vCPUs (AMD EPYC).", "r²SCAN DFPT permittivity and Born charges with their ground state (8 atoms, 100 k-points, further k-points of its own for the field's response): 18 s on 16 vCPUs (AMD EPYC).", "pydefect, image-charge correction: 2 s on 4 vCPUs (Intel Xeon).", "HSE06 ΔSCF core-level binding energy from a ground state and a spin-polarised core-hole run (32 atoms, 16 k-points): 9.8 min on 32 vCPUs (AMD EPYC).", "r²SCAN single point (8 atoms, 64 k-points): 4 s on 4 vCPUs (AMD EPYC).", "r²SCAN ΔSCF core-level binding energy from a ground state and a spin-polarised core-hole run (32 atoms, 16 k-points): 36 s on 16 vCPUs (AMD EPYC).", "Together these used 5.6 vCPU-hours."]}}